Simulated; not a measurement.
{"title": "Diffusion of Si through Ti, as an interstitial", "series": ["Guests in Ti, between the sites", "Si in elemental metals, between the sites"], "method": "Plane-wave PAW DFT in our DFT code, in a neutral periodic cell of the ideal crystal, of fixed size, at 0 K, with no zero-point energy or spin–orbit coupling. The learned potential PET-OMat-S 1.0 proposed starting structures, and gives none of the values. r²SCAN relaxed them with quicker settings: a 2×2×2 k-mesh, a smearing of 0.2 eV, coarser grids, larger cores for a host's late metals, and plane waves that fade out around 390 eV. r²SCAN's energies are single points at those structures, on a 6×6×5 mesh (interpolated from a coarser one) with that cutoff at 390 eV and a search for lower electronic and magnetic states, and are extrapolated from a smearing of 0.1 eV to none. PBEsol, RPBE and optB86b-vdW gave single points on the coarse mesh, with spin only where r²SCAN has moments and with those structures stretched to each one's own lattice, and take r²SCAN's correction for the mesh.", "search": "The potential found 8 forms and tried 46 paths between them. r²SCAN then made 17 relaxations, screened the saddles that could matter by single points, and made 13 climbing-image elastic bands, from bent starts. No saddle's vibrations were calculated. The search lets the guest push out a host atom that stays near, but adds no other defect to the ideal crystal. This is diffusion through the perfect lattice, while in a real film grain boundaries are often much faster.", "definitions": "The migration barrier is the highest saddle of the lowest path found on which the guest can travel without end, over the defect's lowest form. The highest saddle over the guest's own element is the solution energy plus the barrier. The guest comes from diamond-cubic Si. A relaxation volume is by how much the defect would swell the crystal at a fixed shape (which the bulk modulus also assumes), and directions are on the conventional cell's three axes.", "known_errors": "Against measurements, the main method's activation energies, by the lower of both routes, were 24% off on average (0.28 eV, and at worst 56% too low, for Ni in Zr) for 5 fast diffusers in Ti and Zr. Differences between guests in one host were off by 0.26 eV, which is 26% of their mean size, and 6 of the 6 over 0.3 eV had the right sign. That misses our mark for the values. The barrier wasn't checked apart from the other terms. In tests, a final mesh 1.6 times as dense moved 9 barriers by 0.01 eV on average (0.4% of their size, and 0.03 eV at most), and 21 vacancies' formation energies by 0.03 eV on average (1.4% of their size, and 0.13 eV at most). Cells of twice the size moved 14 barriers by 0.09 eV on average (3.0% of their size, and 0.39 eV at most), and 12 vacancies' formation energies by 0.07 eV on average (2.3% of their size, and 0.29 eV at most). VASP in our DFT code's place moved 7 barriers by 0.01 eV on average (0.3% of their size, and 0.02 eV at most), and 4 vacancies' formation energies by 0.01 eV on average (0.3% of their size, and 0.02 eV at most). The search can miss a lower path or form. Of 53 routes that a test searched again, twice as hard and with other potentials, 4 ended with a saddle or a resting form over 0.1 eV lower, and 2 with one that much higher, by up to 23% of the barrier. ", "host": {"name": "Ti", "structure": "hexagonal close-packed", "space_group": "P6_3/mmc (194)", "r²SCAN lattice constants, Å": [2.936, 2.936, 4.639], "r²SCAN bulk modulus, GPa": 117, "supercell": "96 sites, at least 11.74 Å from their images"}, "values": {"migration barrier, eV": {"r²SCAN": 0.25, "PBEsol": 0.2, "RPBE": 0.28, "optB86b-vdW": 0.18}, "solution energy, eV": {"r²SCAN": 0.83, "PBEsol": 0.67, "RPBE": 0.86, "optB86b-vdW": 0.85}, "highest saddle over the guest's own element, eV": {"r²SCAN": 1.08, "PBEsol": 0.88, "RPBE": 1.14, "optB86b-vdW": 1.03}, "highest saddle over the guest on a host's site, eV": {"r²SCAN": 2.6, "PBEsol": 2.56, "RPBE": 2.51, "optB86b-vdW": 2.54}, "directions": "That barrier is for travel in all three dimensions.", "agreement": "r²SCAN, PBEsol, RPBE and optB86b-vdW put the migration barrier from 0.18 to 0.28 eV, a spread of 40% of r²SCAN's value."}, "rates": {"about": "Each is log₁₀ of a rate in s⁻¹, as ν exp(−E/kT) with that functional's energy. ν is 2.4 THz, the frequency in a sine-shaped well of the limiting hop's r²SCAN height, length and mass. That leaves out the entropy and the number of equivalent hops, which can add two or more decades, and an error of 0.1 eV is 0.75 decades at 400 °C. Where the barrier is under a few kT, this law doesn't hold.", "one interstitial's passages over the highest saddle": {"100 °C": {"r²SCAN": 9.0, "PBEsol": 9.7, "RPBE": 8.5, "optB86b-vdW": 9.9}, "400 °C": {"r²SCAN": 10.5, "PBEsol": 10.9, "RPBE": 10.3, "optB86b-vdW": 11.0}, "800 °C": {"r²SCAN": 11.2, "PBEsol": 11.4, "RPBE": 11.0, "optB86b-vdW": 11.5}}}, "the lowest form, in r²SCAN": {"form": "The guest lies off the sites, 1.74 Å from the nearest.", "guest's nearest atoms' distances, Å": {"Ti": [2.34, 2.34, 2.42, 2.42, 2.5, 2.5, 2.93, 2.94]}, "guest's moment, μB": 0.0, "relaxation volume, Å³": 18.3, "atoms around the guest (x y z from it, Å)": "Ti -1.21 1.11 1.66; Ti -1.21 -1.14 -1.65; Ti 0.63 1.86 -1.40; Ti 0.64 -1.88 1.39; Ti 2.01 0.80 1.25; Ti 2.00 -0.83 -1.24; Ti -2.27 1.56 -1.00; Ti -2.27 -1.58 1.00"}, "the highest saddle, in r²SCAN": {"on a hop in which": "an atom of Ti moves 1.59 Å and the guest moves 1.48 Å", "guest's nearest atoms' distances, Å": {"Ti": [2.41, 2.44, 2.44, 2.55, 2.59, 2.63, 2.77, 2.87, 2.88]}, "guest's moment, μB": 0.0, "relaxation volume, Å³": 15.4, "atoms around the guest (x y z from it, Å)": "Ti 2.06 -0.52 1.13; Ti -0.73 1.22 -1.98; Ti -2.30 0.06 0.83; Ti 1.00 -1.71 -1.61; Ti -0.50 -2.39 0.86; Ti -0.51 2.51 0.59; Ti 2.19 0.94 -1.42; Ti -1.89 -1.52 -1.54; Ti -0.36 0.71 2.76"}, "path": {"about": "Energies here are r²SCAN's with the quicker settings, over form A, which is the lowest with the final ones. These hops can be repeated without end, and each round advances the guest by 2.32 Å along [0 0 1] on average.", "forms": {"A": {"energy, eV": 0.0, "form": "The guest lies off the sites, 1.74 Å from the nearest."}, "B": {"energy, eV": 0.05, "form": "The guest is on a site of Ti, 0.55 Å from its centre. An atom of Ti (2.4 Å from the guest) lies off the sites, 2.17 Å from an atom of Ti."}}, "hops": [{"from": "A", "to": "B", "in which": "an atom of Ti moves 1.59 Å and the guest moves 1.48 Å", "top, eV": 0.23}, {"from": "B", "to": "A", "in which": "an atom of Ti moves 1.59 Å and the guest moves 1.48 Å", "top, eV": 0.23}]}, "run_times": ["r²SCAN relaxation of the perfect supercell, in our DFT code (96 atoms): 96 s on 16 vCPUs (AMD EPYC).", "r²SCAN single points at the full cutoff, on the fine mesh with a search for lower electronic states, and on the coarse mesh, in our DFT code, 6 runs (96 to 97 atoms): 514 to 1,245 s each on 16 vCPUs (AMD EPYC, Intel Xeon).", "single points in PBEsol, RPBE, optB86b-vdW, in our DFT code, 2 runs (96 to 97 atoms): 118 to 1,001 s each on 8 vCPUs (AMD EPYC, Intel Xeon).", "relaxations of a reference crystal or molecule in each functional, in our DFT code, 4 runs (2 to 8 atoms): 5 to 12 s each on 8 vCPUs (AMD EPYC).", "a search for forms and paths with the learned potential PET-OMat-S 1.0, which only proposes structures (97 atoms): 702 s on 8 vCPUs (AMD EPYC).", "a stretch of the search for the lowest path, which is many r²SCAN relaxations and elastic bands, in our DFT code, 5 runs (97 atoms): 794 to 3,513 s each on 16 vCPUs (AMD EPYC, Intel Xeon)."]}